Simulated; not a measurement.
{"formula": "Cu2O(SO4)", "space_group": "Pnnm", "property": "relaxed structure and formation energy", "method": {"name": "r²SCAN", "program": "dft", "known_error": "On oxides and halides in our tests, it missed measured formation enthalpies by 0.07 eV per atom and volumes by 1% on average. Its competing phases and elements may have used any of our builds. Put on one zero, their energies agreed within 0.13 meV per atom in nine of ten, but about one magnetic run in fifty ended in another state."}, "notes": ["A learned potential took the relaxation's first steps, and DFT finished it. No distortion of lower symmetry was looked for, except any that an order of spins or orbitals brings, so the crystal may be unstable against one.", "The hull is built from a list of measured and predicted phases of these elements, in the same method. Most of those were relaxed by a learned potential and then loosely by DFT, which in a few left the potential's cell as it was.", "In our tests the cohesive energies of 22 transition metals missed by 0.4 eV per atom on average, and a compound carries its elements' errors in proportion.", "A label such as Cu1 counts that element's sites, in the structure's order.", "The formation energy is relative to fcc Cu, orthorhombic S₈ and O₂ molecules.", "Its gap is called direct or indirect in the zone of the magnetic cell, which is twice as large as the crystal's primitive cell and folds its bands.", "r²SCAN can choose the wrong magnetic order, or give one to a crystal that really has none."], "caution": "Some of these results are doubtful; see the notes after them.", "structure": {"cell": {"a": 8.067, "b": 8.662, "c": 5.895}, "sites": [["Cu", "4e", 0, 0, 0.2331], ["Cu", "4g", 0.3426, 0.1223, 0], ["S", "4g", 0.2838, 0.745, 0], ["O", "4g", 0.1216, 0.0885, 0], ["O", "4g", 0.3783, 0.5939, 0], ["O", "4g", 0.4097, 0.8732, 0], ["O", "8h", 0.1819, 0.7542, 0.2048]], "relaxed_in": "r²SCAN", "before_relaxation": {"source": "a calculated one from the Alexandria database", "space_group": "Pnnm", "cell": {"a": 8.114, "b": 9.059, "c": 5.994}, "sites": [["Cu", "4e", 0, 0, 0.2412], ["Cu", "4g", 0.3332, 0.1332, 0], ["S", "4g", 0.2922, 0.7427, 0], ["O", "4g", 0.1172, 0.0759, 0], ["O", "4g", 0.3812, 0.5908, 0], ["O", "4g", 0.4197, 0.8616, 0], ["O", "8h", 0.1903, 0.7504, 0.2027]]}}, "values": {"formation_energy_eV_per_atom": -1.047, "energy_above_hull_meV_per_atom": 60, "cohesive_energy_eV_per_atom": 4.17, "band_gap_eV": 0.72, "gap_is_direct": false, "least_direct_gap_eV": 0.74, "density_g_per_cm3": 3.86, "volume_Å3_per_atom": 12.87, "magnetic_order": "antiferromagnetic", "kind_of_order_is_decided_in_this_method": true, "net_moment_μB_per_formula_unit": 0.0, "dimensions_of_bonding": 3, "is_polar": false, "nearest_neighbours_Å": {"S–O": 1.46, "Cu–O": 1.81}, "neighbours": {"Cu1": "6 O (2 at 1.85, 2 at 2.02 and 2 at 2.59 Å) [CuO₆ octahedron, uneven bonds, angles 78 to 99°]", "Cu2": "5 O at 1.81 to 2.22 Å [distorted CuO₅ trigonal bipyramid]", "S": "4 O (2 at 1.46, 1 at 1.50 and 1 at 1.51 Å)", "O1": "3 Cu (1 at 1.81 and 2 at 1.85 Å)", "O2 and O3": "1 S at 1.50 to 1.51 Å and 2 Cu at 2.00 to 2.22 Å", "O4": "1 S at 1.46 Å and 2 Cu at 2.09 and 2.59 Å"}, "shortest_distances_of_other_pairs_Å": {"Cu–Cu": 2.75}, "lowest_mixture_of_other_formulas": [{"formula": "CuSO4", "space_group": "Pnma", "share_of_atoms": 0.75, "formation_energy_eV_per_atom": -1.219, "structure_is_from": "the Materials Project"}, {"formula": "CuO", "space_group": "C2/c", "share_of_atoms": 0.25, "formation_energy_eV_per_atom": -0.771, "structure_is_from": "the Materials Project"}], "energy_above_that_mixture_meV_per_atom": 60}, "measured": ["Measured on Cu2O(SO4) (dolerophanite, C2/m): density 4.171 g/cm³ (298 K, X-ray density, X-ray diffraction).", "Measured on Cu2O(SO4) (dolerophanite, C2/m): density 4.171 g/cm³ (298 K, X-ray diffraction).", "Measured on Cu2SO5 (C2/m): formation enthalpy -927.6 kJ/mol (298 K).", "Measured on Cu2SO5 (C2/m): formation enthalpy -927.6 kJ/mol, or -1.202 eV/atom (298 K).", "Measured on Cu2SO5 (C2/m): formation enthalpy -1.213 eV/atom (single crystal, 298 K).", "Measured on CuS0.5O2.5 (alloy, C2/m): saturation moment per atom 0.0575 μB (along b, 1.5 K, neutron diffraction).", "Measured on Cu2SO5 (C2/m): volume 11.94 Å³/atom (diffraction)."], "notes_on_the_results": {"notes": ["Through its 6 O, Cu1 shares edges with 2 Cu, and corners with 4 Cu (Cu–O–Cu 110 to 126°) and 4 S. Through its 5 O, Cu2 shares an edge with 1 Cu, and corners with 4 Cu (Cu–O–Cu 110 to 126°) and 4 S. Through its 4 O, S shares corners with 8 Cu.", "Another structure of this formula, a measured one (COD 9009694) in space group C2/m, lies 42 meV per atom below the crystal. That structure has a formation energy of −1.089 eV per atom and 11.9 Å³ per atom, and is listed with 16 atoms in its primitive cell. On its own mesh of k-points, that structure's gap is 1.0 eV in r²SCAN (a full calculation may find another magnetic order, and a gap that differs by about 1 eV).", "Against the structure on which the magnetic orders were first compared, the lowest one's relaxation shifts atoms by up to 0.11 Å.", "Without a U, the gap in r²SCAN of a compound with moments on an open d shell can be several times too narrow."]}, "run_times": {"relaxation_and_ground_state": ["The learned potential PET-MAD, first guess at the structure, which DFT may not use (32 atoms): 17 s on 4 vCPUs (AMD EPYC).", "r²SCAN single point, 2 runs (32 atoms): 36 s (54 k-points, light settings) and 38 s (24 k-points, spin-polarised) on 4 vCPUs (Intel Xeon).", "r²SCAN single point, 50 runs (spin-polarised): from 8 s to 58 s (both of those: 32 atoms, 54 k-points, light settings) on 16 vCPUs, summing to 19 min.", "r²SCAN relaxation, 6 runs: from 18 s (32 atoms, 120 k-points, 2 steps) to 1.7 min (32 atoms, 54 k-points, spin-polarised, 7 steps) on 16 vCPUs, summing to 5.8 min.", "r²SCAN single point with band energies, 2 runs (64 atoms, 60 k-points, spin-polarised): 78 s (bands at 35 k-points) and 2.7 min (bands at 85 k-points) on 16 vCPUs.", "Together these used 7.7 vCPU-hours."]}}